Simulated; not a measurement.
{"material": "amorphous Al₀.₅Ti₀.₅O₁.₅N₀.₁₇ on 3C-SiC", "family": "amorphous insulators on silicon, germanium and other cubic channels", "design": {"channel": "3C-SiC", "host": "Ti", "guest": "Al", "share": 0.5, "nitrogen": 0.1}, "what": "one cell of amorphous Al₀.₅Ti₀.₅O₁.₅N₀.₁₇", "formula": "Al21Ti21N7O63", "method": "Quenched from the melt with the learned potential PET-MAD, which also gave the vibrations, and relaxed with its cell in r²SCAN (our DFT code). The gap with vibrations is from one snapshot, so its difference from the gap at rest is noisy. A gap is at Γ. It passes over one filled level for every 20 anions, and up to as many empty ones that are spread over fewer than ten atoms. The optical permittivity is from r²SCAN in VASP.", "check_against_measurements": {"summary": "This method failed its check, against internal photoemission from one group on 12 channels and photoemission from seven groups on silicon. Between channels, a change in the insulator's conduction edge over the channel's valence edge was 0.68 eV off (root mean square), where 0.5 was allowed and predicting no change gives 0.70. A change of insulator was 0.69 eV off for electrons, against 0.64, and 0.87 for holes, against 0.92. Without silica, both were about twice as far off as predicting no change. Against internal photoemission, the conduction edges of insulators other than silica lay 0.5 eV too low on silicon, on average, and 0.5 eV too high on germanium. Barriers for holes were 0.7 eV too high on average, and Al₂O₃'s and HfO₂'s on silicon 0.9 to 2.3 eV too high. Nine of the alloy channels weren't compared, SiGe among them. The channel's gap, which the barrier for electrons subtracts, is unchecked, as are the density, the permittivity and the bonds.", "properties": {}}, "caveats": ["By our own rule, a cell is partly crystallised if its cations' strongest Bragg peak is over half a perfect crystal's. Glassy ones have 0.15 to 0.4 of it, and some lie between.", "The hybrid's gaps of these glasses can miss those of real films by about 2 eV either way. Silica's is 9.9 eV against a measured 8.9 (Afanas'ev and Stesmans, 2000)."], "quench_ps": 14.1, "partly_crystallised": false, "density_g_cm3": 3.246, "optical_permittivity_zz": 4.082, "gap_ev": {"r2scan": 3.078, "hse06": 4.254, "dielectric_dependent_pbe0": 4.971, "dielectric_dependent_pbe0_with_vibrations": 4.839}, "cations": {"Al": {"anions_around": 4.238, "median_bond_angstrom": 1.804}, "Ti": {"anions_around": 5.476, "median_bond_angstrom": 1.955}}, "largest_force_left_ev_angstrom": 0.043, "structure_from_learned_potential": {"lattice_angstrom": [[11.114, 0.0, 0.0], [0.0, 11.114, 0.0], [0.0, 0.0, 11.114]], "sites_fractional": [["N", 0.7218, 0.6977, 0.5557], ["O", 0.6119, 0.678, 0.0819], ["Ti", 0.8485, 0.8368, 0.5777], ["Ti", 0.0784, 0.5653, 0.442], ["Al", 0.8476, 0.2345, 0.898], ["O", 0.5527, 0.2319, 0.693], ["O", 0.344, 0.4347, 0.1695], ["Al", 0.1235, 0.9835, 0.0281], ["Al", 0.7941, 0.0057, 0.3861], ["O", 0.4571, 0.6563, 0.904], ["Al", 0.3319, 0.8302, 0.1255], ["O", 0.5581, 0.8506, 0.2667], ["O", 0.1766, 0.3236, 0.9243], ["Al", 0.6927, 0.1421, 0.1546], ["Al", 0.7326, 0.6344, 0.1737], ["Al", 0.3309, 0.3568, 0.8659], ["Ti", 0.1802, 0.8854, 0.7847], ["O", 0.3206, 0.8874, 0.4434], ["Al", 0.4553, 0.1221, 0.7532], ["O", 0.3347, 0.2081, 0.8092], ["O", 0.284, 0.4477, 0.7474], ["O", 0.6011, 0.4604, 0.1265], ["Ti", 0.2095, 0.3909, 0.6209], ["Ti", 0.3012, 0.1269, 0.2243], ["O", 0.9212, 0.2308, 0.5624], ["O", 0.6941, 0.0964, 0.3105], ["O", 0.8493, 0.8613, 0.751], ["Al", 0.7977, 0.588, 0.4474], ["O", 0.7745, 0.8464, 0.4022], ["O", 0.1971, 0.033, 0.892], ["O", 0.7696, 0.3267, 0.7687], ["O", 0.3191, 0.4199, 0.5065], ["O", 0.4632, 0.8574, 0.0342], ["O", 0.8641, 0.0074, 0.5318], ["Ti", 0.6146, 0.7465, 0.4116], ["Ti", 0.0492, 0.0468, 0.2968], ["Ti", 0.8625, 0.3141, 0.4325], ["O", 0.0055, 0.7299, 0.1567], ["O", 0.7907, 0.2258, 0.0587], ["O", 0.0904, 0.4964, 0.5911], ["O", 0.6908, 0.5586, 0.8779], ["Al", 0.6677, 0.9958, 0.9081], ["O", 0.7817, 0.7871, 0.1749], ["O", 0.1913, 0.6824, 0.455], ["N", 0.4623, 0.402, 0.9491], ["O", 0.8003, 0.4442, 0.5127], ["Ti", 0.1531, 0.1803, 0.8263], ["Ti", 0.4857, 0.8098, 0.8641], ["O", 0.0426, 0.0029, 0.7185], ["O", 0.8635, 0.597, 0.7462], ["Ti", 0.161, 0.8392, 0.4651], ["O", 0.7905, 0.0794, 0.8566], ["O", 0.4075, 0.0306, 0.6327], ["O", 0.7829, 0.3532, 0.2717], ["O", 0.9947, 0.9241, 0.9589], ["Al", 0.4638, 0.4739, 0.4857], ["Al", 0.5742, 0.2074, 0.3624], ["N", 0.6803, 0.5969, 0.326], ["Al", 0.6441, 0.4379, 0.2787], ["O", 0.3348, 0.6892, 0.1829], ["N", 0.1396, 0.0712, 0.1623], ["Ti", 0.0186, 0.1027, 0.5827], ["O", 0.2142, 0.2376, 0.3117], ["O", 0.4474, 0.1083, 0.3557], ["O", 0.9928, 0.7956, 0.5438], ["O", 0.6846, 0.2405, 0.4882], ["O", 0.1394, 0.2257, 0.6634], ["O", 0.3662, 0.1978, 0.0987], ["O", 0.3451, 0.9551, 0.2226], ["O", 0.4929, 0.635, 0.4831], ["Al", 0.0641, 0.4132, 0.9941], ["Ti", 0.0693, 0.7246, 0.9874], ["Al", 0.0769, 0.3059, 0.2876], ["Ti", 0.3976, 0.8792, 0.6054], ["O", 0.534, 0.3788, 0.3782], ["O", 0.1085, 0.0416, 0.465], ["Al", 0.2547, 0.5619, 0.1657], ["Ti", 0.4572, 0.3418, 0.107], ["O", 0.6649, 0.0096, 0.0691], ["Al", 0.4443, 0.9461, 0.3529], ["O", 0.9039, 0.7032, 0.9535], ["Al", 0.8523, 0.3669, 0.1145], ["O", 0.1189, 0.745, 0.83], ["O", 0.147, 0.5305, 0.2837], ["O", 0.217, 0.8611, 0.6283], ["Al", 0.8204, 0.469, 0.83], ["Ti", 0.6151, 0.8438, 0.1117], ["O", 0.8967, 0.979, 0.2652], ["Al", 0.9274, 0.9949, 0.835], ["O", 0.5314, 0.8806, 0.484], ["N", 0.1208, 0.5656, 0.0455], ["O", 0.0771, 0.8686, 0.322], ["O", 0.3447, 0.8679, 0.8023], ["O", 0.9647, 0.1926, 0.3233], ["O", 0.6641, 0.8325, 0.9054], ["O", 0.0065, 0.4008, 0.3945], ["Ti", 0.662, 0.324, 0.6331], ["O", 0.1957, 0.8406, 0.0412], ["O", 0.0186, 0.3695, 0.1502], ["O", 0.5668, 0.4722, 0.62], ["Ti", 0.5561, 0.544, 0.9746], ["Ti", 0.8021, 0.7165, 0.8363], ["Al", 0.5803, 0.6361, 0.6225], ["O", 0.8475, 0.5312, 0.1373], ["O", 0.5778, 0.2441, 0.1981], ["O", 0.5316, 0.0183, 0.8415], ["Ti", 0.9178, 0.804, 0.2806], ["O", 0.5148, 0.7618, 0.6962], ["N", 0.9074, 0.3916, 0.9449], ["N", 0.9379, 0.638, 0.362], ["O", 0.9928, 0.1638, 0.8746], ["Ti", 0.0043, 0.568, 0.1955]]}, "structure_after_r2scan": {"lattice_angstrom": [[11.007, 0.043, -0.068], [0.043, 11.008, 0.002], [-0.068, 0.002, 11.306]], "sites_fractional": [["N", 0.7244, 0.6986, 0.5509], ["O", 0.6079, 0.6803, 0.0826], ["Ti", 0.8487, 0.837, 0.5776], ["Ti", 0.0823, 0.5622, 0.4391], ["Al", 0.8466, 0.2351, 0.9002], ["O", 0.5541, 0.2303, 0.6907], ["O", 0.3454, 0.431, 0.172], ["Al", 0.1216, 0.9841, 0.0258], ["Al", 0.7953, 0.0041, 0.3858], ["O", 0.451, 0.6582, 0.906], ["Al", 0.3329, 0.83, 0.1261], ["O", 0.5576, 0.8533, 0.268], ["O", 0.1759, 0.3238, 0.9241], ["Al", 0.6946, 0.1432, 0.1573], ["Al", 0.729, 0.6351, 0.1737], ["Al", 0.3289, 0.3586, 0.8656], ["Ti", 0.1797, 0.8834, 0.7822], ["O", 0.3204, 0.8897, 0.4458], ["Al", 0.456, 0.1223, 0.7522], ["O", 0.3355, 0.2094, 0.8083], ["O", 0.2811, 0.4499, 0.7485], ["O", 0.6008, 0.4608, 0.1259], ["Ti", 0.2106, 0.3906, 0.6221], ["Ti", 0.3019, 0.1263, 0.2227], ["O", 0.9215, 0.2315, 0.559], ["O", 0.6953, 0.0974, 0.3105], ["O", 0.8479, 0.8616, 0.75], ["Al", 0.7994, 0.5895, 0.4436], ["O", 0.777, 0.8443, 0.3997], ["O", 0.1959, 0.0318, 0.8918], ["O", 0.7701, 0.3263, 0.7687], ["O", 0.3207, 0.4186, 0.5101], ["O", 0.4619, 0.8612, 0.0345], ["O", 0.8625, 0.0066, 0.5304], ["Ti", 0.6161, 0.7482, 0.4096], ["Ti", 0.0518, 0.0462, 0.297], ["Ti", 0.8618, 0.313, 0.4287], ["O", 0.0067, 0.7307, 0.156], ["O", 0.7896, 0.2258, 0.0598], ["O", 0.0895, 0.4959, 0.5876], ["O", 0.6872, 0.5583, 0.8835], ["Al", 0.6673, 0.9976, 0.9126], ["O", 0.7801, 0.7884, 0.1744], ["O", 0.1961, 0.6796, 0.4536], ["N", 0.4612, 0.4004, 0.9508], ["O", 0.8032, 0.4451, 0.5073], ["Ti", 0.1535, 0.1801, 0.8256], ["Ti", 0.4857, 0.8112, 0.8654], ["O", 0.0415, 0.0001, 0.7172], ["O", 0.8523, 0.5969, 0.7466], ["Ti", 0.1616, 0.8366, 0.468], ["O", 0.7885, 0.0805, 0.8587], ["O", 0.406, 0.0314, 0.6335], ["O", 0.7821, 0.3531, 0.27], ["O", 0.9915, 0.9255, 0.9575], ["Al", 0.4653, 0.4746, 0.4858], ["Al", 0.574, 0.2084, 0.362], ["N", 0.6787, 0.5985, 0.3241], ["Al", 0.6411, 0.438, 0.2773], ["O", 0.3392, 0.6881, 0.1832], ["N", 0.1363, 0.0703, 0.1611], ["Ti", 0.0206, 0.1033, 0.5831], ["O", 0.2144, 0.2339, 0.3114], ["O", 0.4469, 0.1091, 0.3547], ["O", 0.9944, 0.7935, 0.5454], ["O", 0.6845, 0.2402, 0.4872], ["O", 0.1392, 0.2249, 0.6645], ["O", 0.3641, 0.1951, 0.0963], ["O", 0.3432, 0.9531, 0.2253], ["O", 0.494, 0.6365, 0.4836], ["Al", 0.0633, 0.4119, 0.9962], ["Ti", 0.071, 0.7235, 0.989], ["Al", 0.0768, 0.3057, 0.2858], ["Ti", 0.4001, 0.8784, 0.605], ["O", 0.5331, 0.3801, 0.3774], ["O", 0.1082, 0.0413, 0.4668], ["Al", 0.2572, 0.5609, 0.1671], ["Ti", 0.4567, 0.339, 0.1056], ["O", 0.6636, 0.0119, 0.0707], ["Al", 0.4427, 0.9464, 0.3552], ["O", 0.9064, 0.6984, 0.9524], ["Al", 0.8502, 0.3682, 0.114], ["O", 0.1201, 0.7445, 0.8333], ["O", 0.1501, 0.5291, 0.2825], ["O", 0.2205, 0.8549, 0.6285], ["Al", 0.8155, 0.4692, 0.8329], ["Ti", 0.6137, 0.847, 0.1151], ["O", 0.8973, 0.9797, 0.2664], ["Al", 0.9263, 0.9961, 0.8327], ["O", 0.533, 0.882, 0.4839], ["N", 0.1232, 0.5644, 0.0482], ["O", 0.0796, 0.8679, 0.3239], ["O", 0.345, 0.8693, 0.8028], ["O", 0.965, 0.1933, 0.3227], ["O", 0.6656, 0.8334, 0.9085], ["O", 0.0084, 0.4012, 0.3911], ["Ti", 0.6647, 0.3215, 0.6321], ["O", 0.1957, 0.8405, 0.0426], ["O", 0.0184, 0.3688, 0.1497], ["O", 0.5707, 0.4719, 0.6178], ["Ti", 0.5524, 0.5461, 0.977], ["Ti", 0.8014, 0.7198, 0.8383], ["Al", 0.5846, 0.6376, 0.62], ["O", 0.8471, 0.5333, 0.1388], ["O", 0.577, 0.2447, 0.1997], ["O", 0.5307, 0.019, 0.8435], ["Ti", 0.92, 0.8038, 0.2784], ["O", 0.5181, 0.7612, 0.6979], ["N", 0.9047, 0.3926, 0.948], ["N", 0.9401, 0.6389, 0.3587], ["O", 0.9918, 0.1646, 0.8699], ["Ti", 0.0048, 0.5679, 0.1962]]}, "run_times": ["r²SCAN and HSE06 on the channel's crystal in our DFT code (8 atoms): 9 s on 16 vCPUs (AMD EPYC).", "melt, quench and vibrations of the glass with PET-MAD, 6 runs (112 atoms): 2,227 to 2,305 s each on 4 vCPUs (AMD EPYC).", "r²SCAN relaxation of the glass in our DFT code, 6 runs (112 atoms): 220 to 938 s each on 16 vCPUs (AMD EPYC).", "levels of the glass in our DFT code, once with HSE06 and twice with dielectric-dependent PBE0, 6 runs (112 atoms): 280 to 652 s each on 16 vCPUs (AMD EPYC).", "melt and quench of the insulator on the channel with PET-MAD, 10 runs (240 atoms): 618 to 1,605 s each on 16 vCPUs (AMD EPYC, Intel Xeon).", "r²SCAN relaxation of the stack in our DFT code, 10 runs (240 atoms): 84 to 164 s each on 16 vCPUs (AMD EPYC, Intel Xeon)."]}